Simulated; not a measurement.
{"formula": "MgAg7In4", "space_group": "P-1", "property": "electric field gradients and quadrupole couplings", "method": {"name": "r²SCAN", "program": "dft", "known_error": "In our tests on 74 crystals, 83 quadrupole couplings of various elements lay typically 10% from the measured ones, and within 25% four times in five, though small ones can be far off."}, "notes": ["The gradients are for atoms at rest. Vzz is the tensor's principal value of largest size. A coupling is the size of eQVzz/h, for the isotope's tabulated quadrupole moment Q (Stone, IAEA, INDC(NDS)-0833, 2021). A site's number counts its element's sites in the structure's order.", "Spin–orbit coupling is left out, which can move the gradients at and beside In. In our tests it moved some heavy elements' by next to nothing, and Bi's in Bi₂Se₃ by over half."], "caution": "Some of these results are doubtful; see the notes after them.", "structure": {"cell": {"a": 5.312, "b": 5.54, "c": 8.334, "alpha": 91.1, "beta": 99.41, "gamma": 95.4}, "sites": [["Mg", "1a", 0, 0, 0], ["Ag", "1c", 0, 0.5, 0], ["Ag", "2i", 0.2007, 0.2477, 0.3106], ["Ag", "2i", 0.2619, 0.8963, 0.5615], ["Ag", "2i", 0.4504, 0.7449, 0.9033], ["In", "2i", 0.1368, 0.3952, 0.6593], ["In", "2i", 0.3762, 0.777, 0.2329]], "relaxed_in": "r²SCAN", "starting_structure": "a calculated one from the Alexandria database"}, "values": {"sites": {"Mg": {"Vzz_1e21_V_per_m2": 2.17, "asymmetry": 0.47, "isotope": "25Mg", "quadrupole_coupling_size_MHz": 10.4, "highest_NQR_line_MHz": 3.01}, "Ag1": {"Vzz_1e21_V_per_m2": -5.27, "asymmetry": 0.77}, "Ag2": {"Vzz_1e21_V_per_m2": 7.26, "asymmetry": 0.55}, "Ag3": {"Vzz_1e21_V_per_m2": 3.67, "asymmetry": 0.45}, "Ag4": {"Vzz_1e21_V_per_m2": -5.66, "asymmetry": 0.56}, "In1": {"Vzz_1e21_V_per_m2": 8.07, "asymmetry": 0.31, "Vzz_axis": "at 88° to its shortest bond (to Ag)", "isotope": "115In", "quadrupole_coupling_size_MHz": 151, "highest_NQR_line_MHz": 24.9}, "In2": {"Vzz_1e21_V_per_m2": -6.81, "asymmetry": 0.52, "Vzz_axis": "at 21° to its shortest bond (to Ag)", "isotope": "115In", "quadrupole_coupling_size_MHz": 127, "highest_NQR_line_MHz": 20.7}}}, "ground_state": {"method": "r²SCAN", "program": "dft", "energy_above_hull_meV_per_atom": 67, "magnetic_order": "none"}, "notes_on_the_results": {"notes": ["By Löwdin's projections, In1's p orbital along the axis of Vzz holds 0.77 electrons, and the two across it 0.88 each on average; In2's p orbital along the axis of Vzz holds 1.00 electrons, and the two across it 0.89 each on average. These counts move charge from anions to cations, so they compare only between sites with like neighbours, and to about 0.03 electron. In our tests an imbalance of under 0.2 electron followed the gradient poorly.", "At Mg, Ag1, Ag2, Ag3 and Ag4, a coarser mesh of k-points may change the gradient by up to a quarter, or by 0.04 × 10²¹ V/m² where it is small."]}, "run_times": {"this_property": ["r²SCAN single point with electric field gradients, 2 runs (12 atoms): 14 s (400 k-points) and 38 s (840 k-points) on 16 vCPUs (AMD EPYC).", "r²SCAN single point (12 atoms, 400 k-points): 31 s on 16 vCPUs (AMD EPYC).", "Together these used 22 vCPU-minutes."]}}